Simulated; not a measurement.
{"formula": "MgTiRhPd", "space_group": "F-43m", "property": "optical response and colour of a metal", "method": {"name": "r²SCAN", "program": "dft", "known_error": "In our tests on 21 metals, its reflectance near 633 nm missed the measured one by 4 percentage points in the median, but by 19 to 28 in copper, TiN and AuAl₂, and in an earlier test by 38 in VN."}, "notes": ["The spectrum is that of independent particles, without local fields or spin–orbit coupling. The free electrons' damping isn't calculated, but taken as 0.1 eV. The transitions between bands are smeared by 0.1 eV, and their lifetimes, which would smooth peaks and dips, are left out.", "A reflectance is a flat surface's at normal incidence, and the colour is that of its mirror reflection in daylight. They and ε are means over polarisations. The film is free-standing and has that mean ε, and the sunlight is AM1.5G. The sphere is far smaller than the wavelength, and a value for a range is a mean over photon energy. The dip is the lowest clear local minimum from 390 to 750 nm, and its place is only rough.", "The lowest plasmon is taken as the first energy at which ε₁ rises through zero with an ε₂ under 2, or under 5 if that zero is sharp. The strongest peak of energy loss can lie far higher. Over 8 eV ε₁ often grazes zero, so the plasmon can be many eV wide, and another zero could have counted. Its energy hasn't been tested against measurement."], "values": {"unscreened_plasma_energy_of_free_electrons_eV": 4.67, "lowest_plasmon_eV": 11.5, "interband_onset_eV": null, "reflectance_percent": {"450 nm": 47, "550 nm": 48, "633 nm": 47, "650 nm": 49}, "permittivity_at_633_nm": {"ε1": 2.2, "ε2": 16}, "dip_in_reflectance": {"wavelength_nm": 410, "reflectance_percent": 44}, "interband_ε2": {"0.5 eV": 76, "0.75 eV": 42, "1 eV": 19, "1.25 eV": 20, "1.5 eV": 18, "2 eV": 16, "3 eV": 14, "5 eV": 7.3}, "colour_CIELAB": {"L*": 75, "a*": -1, "b*": 1, "C*": 1}, "sunlight_absorbed_by_an_opaque_piece_percent": 44, "daylight_through_a_10_nm_film_percent": 27, "absorption_of_a_small_sphere_in_water_um2_per_um3": {"400 to 700 nm": 14, "700 to 1350 nm": 6.8}, "mean_interband_ε2_from_800_to_2500_nm": 32}, "structure": {"cell": {"a": 6.221}, "sites": [["Mg", "4a", 0, 0, 0], ["Ti", "4b", 0.5, 0.5, 0.5], ["Rh", "4c", 0.25, 0.25, 0.25], ["Pd", "4d", 0.75, 0.75, 0.75]], "relaxed_in": "r²SCAN", "starting_structure": "a calculated one from the Alexandria database"}, "ground_state": {"method": "r²SCAN", "program": "dft", "energy_above_hull_meV_per_atom": 81, "magnetic_order": "none"}, "notes_on_the_results": {"notes": ["The mean ε₁ first rises through zero at 1.51 eV, but with an ε₂ of 19 that is too damped to count as a plasmon. The lowest zero that is sharp, or has little loss, is the plasmon at 11.50 eV.", "Up to 8 eV, the mean ε₂ of the transitions between bands has local peaks of 75 at 0.5 eV and 19 at 3.4 eV. It is already over 1 at 0.3 eV, the lowest energy that is looked at, so no onset is given. A clear window, in which it stays under 1 just above the plasmon, is looked for only where the plasmon lies under 5 eV.", "The absorption of a small sphere of it in water has no strong, clear peak between 0.5 and 5 eV, but rises to 71 μm² per μm³ by 5 eV. The sphere's plasmon needs ε₁ near −3.5 and a small ε₂."]}, "run_times": {"this_property": ["r²SCAN single point with independent-particle optics (4 atoms, 1,024 k-points, 65 bands, k·p interpolation between the k-points): 19 s on 4 vCPUs (AMD EPYC)."]}}